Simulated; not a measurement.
{"formula": "La2Si2O7", "space_group": "P2_1/c", "property": "shifts of the vibrations at Γ with pressure", "method": {"name": "harmonic modes at Γ, from force constants by perturbation theory in r²SCAN, in cells with 2% less and more volume, with the shape and atoms relaxed", "program": "The DFT code, with our own scripts for the modes and their slopes", "known_error": "In our tests on 14 insulators without moments, half of 62 measured slopes, all under 10 cm⁻¹ per GPa, were met within 0.4, and nine in ten within 1.1."}, "notes": ["A Grüneisen parameter is −d ln ν/d ln V, and a slope is that times the frequency over the bulk modulus, both at zero pressure and 0 K.", "In our tests, two codes' Grüneisen parameters differed by up to 0.15 for lines above 170 cm⁻¹, and mostly by up to 0.4 for those from 90 to 150, and none under 90 was compared. For a line near 90 cm⁻¹ that pressure softens fast, they were −5.9 and −4.4.", "Polar modes are taken at their transverse frequencies.", "The cell's angles change too, so the axes' changes needn't add up to the volume's.", "The remaining notes are on the crystal's structure and ground state.", "The gap in r²SCAN is typically 20 to 30% too narrow, by our tests."], "caution": "The crystal's structure or ground state is in some doubt; see the notes after the results.", "structure": {"cell": {"a": 5.444, "b": 8.794, "c": 14.23, "beta": 112.09}, "sites": [["La", "4e", 0.0201, 0.189, 0.2673], ["La", "4e", 0.346, 0.1097, 0.5891], ["Si", "4e", 0.2945, 0.7431, 0.028], ["Si", "4e", 0.4113, 0.5094, 0.6795], ["O", "4e", 0.0754, 0.6529, 0.0598], ["O", "4e", 0.2277, 0.7339, 0.9077], ["O", "4e", 0.2462, 0.5856, 0.7417], ["O", "4e", 0.2738, 0.035, 0.7538], ["O", "4e", 0.3345, 0.1683, 0.1734], ["O", "4e", 0.3315, 0.5821, 0.5668], ["O", "4e", 0.4294, 0.1445, 0.4208]], "relaxed_in": "r²SCAN", "starting_structure": "a calculated one from the Materials Project"}, "values": {"highest_mode_slope_cm-1_per_GPa": 1.0, "highest_mode_gruneisen_parameter": 0.08, "least_gruneisen_parameter_of_modes_from_50_cm-1": null, "modes": [{"frequency_cm-1": 61, "symmetry": "Ag", "allowed_in": "Raman", "gruneisen_parameter": -0.8, "slope_cm-1_per_GPa": -0.6, "kinetic_energy_and_motion": "La 78%"}, {"frequency_cm-1": 72, "symmetry": "Bg", "allowed_in": "Raman", "gruneisen_parameter": 3.4, "slope_cm-1_per_GPa": 2.8, "kinetic_energy_and_motion": "La 62%, O 27%"}, {"frequency_cm-1": 79, "symmetry": "Au", "allowed_in": "infrared", "gruneisen_parameter": 0.8, "slope_cm-1_per_GPa": 0.7, "kinetic_energy_and_motion": "La 73%, O 20%"}, {"frequency_cm-1": 83, "symmetry": "Ag", "allowed_in": "Raman", "gruneisen_parameter": null, "slope_cm-1_per_GPa": null, "kinetic_energy_and_motion": "La 53%, O 36%"}, {"frequency_cm-1": 86, "symmetry": "Bg", "allowed_in": "Raman", "gruneisen_parameter": null, "slope_cm-1_per_GPa": null, "kinetic_energy_and_motion": "La 61%, O 34%"}, {"frequency_cm-1": 87, "symmetry": "Bu", "allowed_in": "infrared", "gruneisen_parameter": null, "slope_cm-1_per_GPa": null, "kinetic_energy_and_motion": "La 45%, O 44%"}, {"frequency_cm-1": 88, "symmetry": "Au", "allowed_in": "infrared", "gruneisen_parameter": 2.8, "slope_cm-1_per_GPa": 2.8, "kinetic_energy_and_motion": "La 75%, O 18%"}, {"frequency_cm-1": 90, "symmetry": "Ag", "allowed_in": "Raman", "gruneisen_parameter": -0.1, "slope_cm-1_per_GPa": -0.1, "kinetic_energy_and_motion": "La 45%, O 41%"}, {"frequency_cm-1": 97, "symmetry": "Ag", "allowed_in": "Raman", "gruneisen_parameter": 1.6, "slope_cm-1_per_GPa": 1.8, "kinetic_energy_and_motion": "La 87%"}, {"frequency_cm-1": 101, "symmetry": "Au", "allowed_in": "infrared", "gruneisen_parameter": 3.9, "slope_cm-1_per_GPa": 4.6, "kinetic_energy_and_motion": "La 89%"}, {"frequency_cm-1": 103, "symmetry": "Bu", "allowed_in": "infrared", "gruneisen_parameter": -0.3, "slope_cm-1_per_GPa": -0.3, "kinetic_energy_and_motion": "La 49%, O 37%"}, {"frequency_cm-1": 108, "symmetry": "Ag", "allowed_in": "Raman", "gruneisen_parameter": 1.6, "slope_cm-1_per_GPa": 2.1, "kinetic_energy_and_motion": "La 71%, O 21%"}, {"frequency_cm-1": 109, "symmetry": "Bg", "allowed_in": "Raman", "gruneisen_parameter": 0.8, "slope_cm-1_per_GPa": 0.9, "kinetic_energy_and_motion": "La 76%, O 17%"}, {"frequency_cm-1": 111, "symmetry": "Bu", "allowed_in": "infrared", "gruneisen_parameter": 0.8, "slope_cm-1_per_GPa": 1.1, "kinetic_energy_and_motion": "La 82%"}, {"frequency_cm-1": 112, "symmetry": "Au", "allowed_in": "infrared", "gruneisen_parameter": 0.9, "slope_cm-1_per_GPa": 1.2, "kinetic_energy_and_motion": "La 54%, O 40%"}, {"frequency_cm-1": 116, "symmetry": "Bg", "allowed_in": "Raman", "gruneisen_parameter": 0.4, "slope_cm-1_per_GPa": 0.6, "kinetic_energy_and_motion": "La 54%, O 33%"}, {"frequency_cm-1": 123, "symmetry": "Bg", "allowed_in": "Raman", "gruneisen_parameter": 0.8, "slope_cm-1_per_GPa": 1.1, "kinetic_energy_and_motion": "O 44%, La 44%"}, {"frequency_cm-1": 123, "symmetry": "Ag", "allowed_in": "Raman", "gruneisen_parameter": 0.5, "slope_cm-1_per_GPa": 0.7, "kinetic_energy_and_motion": "La 64%, O 33%"}, {"frequency_cm-1": 125, "symmetry": "Bu", "allowed_in": "infrared", "gruneisen_parameter": 3.0, "slope_cm-1_per_GPa": 4.3, "kinetic_energy_and_motion": "La 50%, O 45%"}, {"frequency_cm-1": 125, "symmetry": "Au", "allowed_in": "infrared", "gruneisen_parameter": 0.3, "slope_cm-1_per_GPa": 0.4, "kinetic_energy_and_motion": "O 56%, La 37%"}, {"frequency_cm-1": 130, "symmetry": "Au", "allowed_in": "infrared", "gruneisen_parameter": 0.0, "slope_cm-1_per_GPa": 0.0, "kinetic_energy_and_motion": "La 63%, O 30%"}, {"frequency_cm-1": 132, "symmetry": "Bg", "allowed_in": "Raman", "gruneisen_parameter": 0.7, "slope_cm-1_per_GPa": 1.1, "kinetic_energy_and_motion": "La 59%, O 31%"}, {"frequency_cm-1": 135, "symmetry": "Ag", "allowed_in": "Raman", "gruneisen_parameter": -1.9, "slope_cm-1_per_GPa": -3.0, "kinetic_energy_and_motion": "O 57%, La 36%"}, {"frequency_cm-1": 143, "symmetry": "Au", "allowed_in": "infrared", "gruneisen_parameter": -0.1, "slope_cm-1_per_GPa": -0.2, "kinetic_energy_and_motion": "O 75%, La 22%; bends Si₂O₇ groups"}, {"frequency_cm-1": 144, "symmetry": "Bu", "allowed_in": "infrared", "gruneisen_parameter": 1.3, "slope_cm-1_per_GPa": 2.2, "kinetic_energy_and_motion": "La 53%, O 42%"}, {"frequency_cm-1": 147, "symmetry": "Bg", "allowed_in": "Raman", "gruneisen_parameter": 1.3, "slope_cm-1_per_GPa": 2.2, "kinetic_energy_and_motion": "La 76%, O 19%"}, {"frequency_cm-1": 153, "symmetry": "Ag", "allowed_in": "Raman", "gruneisen_parameter": 0.6, "slope_cm-1_per_GPa": 1.1, "kinetic_energy_and_motion": "O 46%, La 42%"}, {"frequency_cm-1": 154, "symmetry": "Bu", "allowed_in": "infrared", "gruneisen_parameter": 0.7, "slope_cm-1_per_GPa": 1.2, "kinetic_energy_and_motion": "O 63%, La 31%"}, {"frequency_cm-1": 158, "symmetry": "Bg", "allowed_in": "Raman", "gruneisen_parameter": 1.5, "slope_cm-1_per_GPa": 2.7, "kinetic_energy_and_motion": "La 56%, O 38%"}, {"frequency_cm-1": 161, "symmetry": "Bu", "allowed_in": "infrared", "gruneisen_parameter": 1.0, "slope_cm-1_per_GPa": 1.8, "kinetic_energy_and_motion": "O 51%, La 42%"}, {"frequency_cm-1": 163, "symmetry": "Ag", "allowed_in": "Raman", "gruneisen_parameter": 1.2, "slope_cm-1_per_GPa": 2.3, "kinetic_energy_and_motion": "O 73%, La 24%"}, {"frequency_cm-1": 165, "symmetry": "Bg", "allowed_in": "Raman", "gruneisen_parameter": 0.1, "slope_cm-1_per_GPa": 0.2, "kinetic_energy_and_motion": "O 78%, La 19%; bends Si₂O₇ groups"}, {"frequency_cm-1": 174, "symmetry": "Au", "allowed_in": "infrared", "gruneisen_parameter": 0.28, "slope_cm-1_per_GPa": 0.6, "kinetic_energy_and_motion": "O 82%"}, {"frequency_cm-1": 175, "symmetry": "Ag", "allowed_in": "Raman", "gruneisen_parameter": 0.79, "slope_cm-1_per_GPa": 1.6, "kinetic_energy_and_motion": "O 54%, La 35%; stretches La–O"}, {"frequency_cm-1": 182, "symmetry": "Bu", "allowed_in": "infrared", "gruneisen_parameter": 1.58, "slope_cm-1_per_GPa": 3.4, "kinetic_energy_and_motion": "O 66%, La 24%; stretches La–O"}, {"frequency_cm-1": 183, "symmetry": "Au", "allowed_in": "infrared", "gruneisen_parameter": 1.21, "slope_cm-1_per_GPa": 2.6, "kinetic_energy_and_motion": "O 61%, La 26%; turns Si₂O₇ groups"}, {"frequency_cm-1": 187, "symmetry": "Bg", "allowed_in": "Raman", "gruneisen_parameter": 1.55, "slope_cm-1_per_GPa": 3.4, "kinetic_energy_and_motion": "O 60%, Si 21%, La 19%; shifts Si₂O₇ groups"}, {"frequency_cm-1": 192, "symmetry": "Bg", "allowed_in": "Raman", "gruneisen_parameter": 0.21, "slope_cm-1_per_GPa": 0.5, "kinetic_energy_and_motion": "O 88%; bends Si₂O₇ groups"}, {"frequency_cm-1": 193, "symmetry": "Bu", "allowed_in": "infrared", "gruneisen_parameter": 1.45, "slope_cm-1_per_GPa": 3.2, "kinetic_energy_and_motion": "O 55%, La 31%; stretches La–O"}, {"frequency_cm-1": 196, "symmetry": "Au", "allowed_in": "infrared", "gruneisen_parameter": 0.62, "slope_cm-1_per_GPa": 1.4, "kinetic_energy_and_motion": "O 59%, La 34%; stretches La–O"}, {"frequency_cm-1": 196, "symmetry": "Ag", "allowed_in": "Raman", "gruneisen_parameter": 1.15, "slope_cm-1_per_GPa": 2.6, "kinetic_energy_and_motion": "O 70%, Si 19%"}, {"frequency_cm-1": 202, "symmetry": "Ag", "allowed_in": "Raman", "gruneisen_parameter": 0.47, "slope_cm-1_per_GPa": 1.1, "kinetic_energy_and_motion": "O 77%; stretches La–O"}, {"frequency_cm-1": 210, "symmetry": "Bu", "allowed_in": "infrared", "gruneisen_parameter": 0.91, "slope_cm-1_per_GPa": 2.2, "kinetic_energy_and_motion": "O 83%; stretches La–O"}, {"frequency_cm-1": 211, "symmetry": "Au", "allowed_in": "infrared", "gruneisen_parameter": 0.39, "slope_cm-1_per_GPa": 0.9, "kinetic_energy_and_motion": "O 74%, Si 18%; stretches La–O"}, {"frequency_cm-1": 217, "symmetry": "Bg", "allowed_in": "Raman", "gruneisen_parameter": 0.95, "slope_cm-1_per_GPa": 2.4, "kinetic_energy_and_motion": "O 63%, La 22%, Si 15%"}, {"frequency_cm-1": 226, "symmetry": "Au", "allowed_in": "infrared", "gruneisen_parameter": 0.11, "slope_cm-1_per_GPa": 0.3, "kinetic_energy_and_motion": "O 75%; stretches La–O"}, {"frequency_cm-1": 226, "symmetry": "Ag", "allowed_in": "Raman", "gruneisen_parameter": 1.73, "slope_cm-1_per_GPa": 4.5, "kinetic_energy_and_motion": "O 65%, Si 22%; stretches La–O"}, {"frequency_cm-1": 229, "symmetry": "Bu", "allowed_in": "infrared", "gruneisen_parameter": 0.38, "slope_cm-1_per_GPa": 1.0, "kinetic_energy_and_motion": "O 57%, La 32%; stretches La–O"}, {"frequency_cm-1": 239, "symmetry": "Bg", "allowed_in": "Raman", "gruneisen_parameter": 1.27, "slope_cm-1_per_GPa": 3.5, "kinetic_energy_and_motion": "O 71%; stretches La–O"}, {"frequency_cm-1": 242, "symmetry": "Ag", "allowed_in": "Raman", "gruneisen_parameter": 1.11, "slope_cm-1_per_GPa": 3.1, "kinetic_energy_and_motion": "O 76%, La 18%; stretches La–O"}, {"frequency_cm-1": 249, "symmetry": "Bu", "allowed_in": "infrared", "gruneisen_parameter": 0.81, "slope_cm-1_per_GPa": 2.3, "kinetic_energy_and_motion": "O 86%; bends Si₂O₇ groups"}, {"frequency_cm-1": 250, "symmetry": "Au", "allowed_in": "infrared", "gruneisen_parameter": 1.65, "slope_cm-1_per_GPa": 4.8, "kinetic_energy_and_motion": "O 62%, La 21%, Si 17%; stretches La–O"}, {"frequency_cm-1": 271, "symmetry": "Ag", "allowed_in": "Raman", "gruneisen_parameter": 0.79, "slope_cm-1_per_GPa": 2.5, "kinetic_energy_and_motion": "O 82%; stretches La–O"}, {"frequency_cm-1": 274, "symmetry": "Bg", "allowed_in": "Raman", "gruneisen_parameter": 0.49, "slope_cm-1_per_GPa": 1.6, "kinetic_energy_and_motion": "O 84%; stretches La–O"}, {"frequency_cm-1": 278, "symmetry": "Au", "allowed_in": "infrared", "gruneisen_parameter": 1.46, "slope_cm-1_per_GPa": 4.7, "kinetic_energy_and_motion": "O 78%, Si 17%; bends Si₂O₇ groups"}, {"frequency_cm-1": 281, "symmetry": "Bu", "allowed_in": "infrared", "gruneisen_parameter": 0.95, "slope_cm-1_per_GPa": 3.1, "kinetic_energy_and_motion": "O 84%; stretches La–O"}, {"frequency_cm-1": 288, "symmetry": "Bg", "allowed_in": "Raman", "gruneisen_parameter": 0.5, "slope_cm-1_per_GPa": 1.7, "kinetic_energy_and_motion": "O 83%; stretches La–O"}, {"frequency_cm-1": 294, "symmetry": "Au", "allowed_in": "infrared", "gruneisen_parameter": 0.1, "slope_cm-1_per_GPa": 0.3, "kinetic_energy_and_motion": "O 93%; bends Si₂O₇ groups"}, {"frequency_cm-1": 298, "symmetry": "Ag", "allowed_in": "Raman", "gruneisen_parameter": -0.1, "slope_cm-1_per_GPa": -0.3, "kinetic_energy_and_motion": "O 92%; bends Si₂O₇ groups"}, {"frequency_cm-1": 309, "symmetry": "Au", "allowed_in": "infrared", "gruneisen_parameter": 0.08, "slope_cm-1_per_GPa": 0.3, "kinetic_energy_and_motion": "O 73%, Si 23%; bends Si₂O₇ groups"}, {"frequency_cm-1": 312, "symmetry": "Bg", "allowed_in": "Raman", "gruneisen_parameter": 0.3, "slope_cm-1_per_GPa": 1.1, "kinetic_energy_and_motion": "O 74%, Si 21%; bends Si₂O₇ groups"}, {"frequency_cm-1": 312, "symmetry": "Bu", "allowed_in": "infrared", "gruneisen_parameter": 0.15, "slope_cm-1_per_GPa": 0.5, "kinetic_energy_and_motion": "O 84%; bends Si₂O₇ groups"}, {"frequency_cm-1": 315, "symmetry": "Ag", "allowed_in": "Raman", "gruneisen_parameter": 0.38, "slope_cm-1_per_GPa": 1.4, "kinetic_energy_and_motion": "O 90%; bends Si₂O₇ groups"}, {"frequency_cm-1": 323, "symmetry": "Au", "allowed_in": "infrared", "gruneisen_parameter": -0.41, "slope_cm-1_per_GPa": -1.5, "kinetic_energy_and_motion": "O 85%; bends Si₂O₇ groups"}, {"frequency_cm-1": 326, "symmetry": "Ag", "allowed_in": "Raman", "gruneisen_parameter": -0.04, "slope_cm-1_per_GPa": -0.1, "kinetic_energy_and_motion": "O 87%; bends Si₂O₇ groups"}, {"frequency_cm-1": 330, "symmetry": "Bg", "allowed_in": "Raman", "gruneisen_parameter": -0.02, "slope_cm-1_per_GPa": -0.1, "kinetic_energy_and_motion": "O 89%; bends Si₂O₇ groups"}, {"frequency_cm-1": 341, "symmetry": "Bu", "allowed_in": "infrared", "gruneisen_parameter": 0.36, "slope_cm-1_per_GPa": 1.4, "kinetic_energy_and_motion": "O 71%, Si 28%; bends Si₂O₇ groups"}, {"frequency_cm-1": 358, "symmetry": "Bu", "allowed_in": "infrared", "gruneisen_parameter": -0.03, "slope_cm-1_per_GPa": -0.1, "kinetic_energy_and_motion": "O 78%, Si 22%; bends Si₂O₇ groups"}, {"frequency_cm-1": 362, "symmetry": "Bg", "allowed_in": "Raman", "gruneisen_parameter": 0.52, "slope_cm-1_per_GPa": 2.2, "kinetic_energy_and_motion": "O 73%, Si 27%; bends Si₂O₇ groups"}, {"frequency_cm-1": 377, "symmetry": "Bu", "allowed_in": "infrared", "gruneisen_parameter": 0.27, "slope_cm-1_per_GPa": 1.2, "kinetic_energy_and_motion": "O 98%; bends Si₂O₇ groups"}, {"frequency_cm-1": 384, "symmetry": "Au", "allowed_in": "infrared", "gruneisen_parameter": 0.3, "slope_cm-1_per_GPa": 1.3, "kinetic_energy_and_motion": "O 98%; bends Si₂O₇ groups"}, {"frequency_cm-1": 394, "symmetry": "Bg", "allowed_in": "Raman", "gruneisen_parameter": 0.2, "slope_cm-1_per_GPa": 0.9, "kinetic_energy_and_motion": "O 98%; bends Si₂O₇ groups"}, {"frequency_cm-1": 403, "symmetry": "Ag", "allowed_in": "Raman", "gruneisen_parameter": 0.12, "slope_cm-1_per_GPa": 0.6, "kinetic_energy_and_motion": "O 97%; bends Si₂O₇ groups"}, {"frequency_cm-1": 436, "symmetry": "Bu", "allowed_in": "infrared", "gruneisen_parameter": 0.65, "slope_cm-1_per_GPa": 3.3, "kinetic_energy_and_motion": "O 92%; bends Si₂O₇ groups"}, {"frequency_cm-1": 447, "symmetry": "Bg", "allowed_in": "Raman", "gruneisen_parameter": 0.71, "slope_cm-1_per_GPa": 3.7, "kinetic_energy_and_motion": "O 93%; bends Si₂O₇ groups"}, {"frequency_cm-1": 455, "symmetry": "Ag", "allowed_in": "Raman", "gruneisen_parameter": 0.52, "slope_cm-1_per_GPa": 2.8, "kinetic_energy_and_motion": "O 89%; bends Si₂O₇ groups"}, {"frequency_cm-1": 458, "symmetry": "Au", "allowed_in": "infrared", "gruneisen_parameter": 0.64, "slope_cm-1_per_GPa": 3.4, "kinetic_energy_and_motion": "O 82%, Si 18%; bends Si₂O₇ groups"}, {"frequency_cm-1": 459, "symmetry": "Ag", "allowed_in": "Raman", "gruneisen_parameter": 0.25, "slope_cm-1_per_GPa": 1.3, "kinetic_energy_and_motion": "O 76%, Si 24%; bends Si₂O₇ groups"}, {"frequency_cm-1": 460, "symmetry": "Bu", "allowed_in": "infrared", "gruneisen_parameter": 0.47, "slope_cm-1_per_GPa": 2.5, "kinetic_energy_and_motion": "O 72%, Si 28%; bends Si₂O₇ groups"}, {"frequency_cm-1": 460, "symmetry": "Bg", "allowed_in": "Raman", "gruneisen_parameter": 0.16, "slope_cm-1_per_GPa": 0.8, "kinetic_energy_and_motion": "O 73%, Si 26%; bends Si₂O₇ groups"}, {"frequency_cm-1": 473, "symmetry": "Bg", "allowed_in": "Raman", "gruneisen_parameter": 0.4, "slope_cm-1_per_GPa": 2.2, "kinetic_energy_and_motion": "O 74%, Si 26%; bends Si₂O₇ groups"}, {"frequency_cm-1": 474, "symmetry": "Au", "allowed_in": "infrared", "gruneisen_parameter": 0.37, "slope_cm-1_per_GPa": 2.1, "kinetic_energy_and_motion": "O 79%, Si 20%; bends Si₂O₇ groups"}, {"frequency_cm-1": 478, "symmetry": "Bu", "allowed_in": "infrared", "gruneisen_parameter": 0.07, "slope_cm-1_per_GPa": 0.4, "kinetic_energy_and_motion": "O 77%, Si 23%; bends Si₂O₇ groups"}, {"frequency_cm-1": 482, "symmetry": "Ag", "allowed_in": "Raman", "gruneisen_parameter": 0.52, "slope_cm-1_per_GPa": 2.9, "kinetic_energy_and_motion": "O 74%, Si 25%; bends Si₂O₇ groups"}, {"frequency_cm-1": 489, "symmetry": "Ag", "allowed_in": "Raman", "gruneisen_parameter": 0.14, "slope_cm-1_per_GPa": 0.8, "kinetic_energy_and_motion": "O 67%, Si 32%; bends Si₂O₇ groups"}, {"frequency_cm-1": 489, "symmetry": "Au", "allowed_in": "infrared", "gruneisen_parameter": 0.12, "slope_cm-1_per_GPa": 0.7, "kinetic_energy_and_motion": "O 76%, Si 24%; bends Si₂O₇ groups"}, {"frequency_cm-1": 497, "symmetry": "Au", "allowed_in": "infrared", "gruneisen_parameter": 0.29, "slope_cm-1_per_GPa": 1.7, "kinetic_energy_and_motion": "O 77%, Si 23%; bends Si₂O₇ groups"}, {"frequency_cm-1": 503, "symmetry": "Bg", "allowed_in": "Raman", "gruneisen_parameter": 0.13, "slope_cm-1_per_GPa": 0.8, "kinetic_energy_and_motion": "O 76%, Si 23%; bends Si₂O₇ groups"}, {"frequency_cm-1": 503, "symmetry": "Bu", "allowed_in": "infrared", "gruneisen_parameter": 0.07, "slope_cm-1_per_GPa": 0.4, "kinetic_energy_and_motion": "O 69%, Si 30%; bends Si₂O₇ groups"}, {"frequency_cm-1": 518, "symmetry": "Au", "allowed_in": "infrared", "gruneisen_parameter": 0.3, "slope_cm-1_per_GPa": 1.8, "kinetic_energy_and_motion": "O 73%, Si 26%; bends Si₂O₇ groups"}, {"frequency_cm-1": 523, "symmetry": "Bu", "allowed_in": "infrared", "gruneisen_parameter": 0.23, "slope_cm-1_per_GPa": 1.4, "kinetic_energy_and_motion": "O 80%, Si 18%; bends Si₂O₇ groups"}, {"frequency_cm-1": 534, "symmetry": "Ag", "allowed_in": "Raman", "gruneisen_parameter": 0.38, "slope_cm-1_per_GPa": 2.4, "kinetic_energy_and_motion": "O 69%, Si 30%; bends Si₂O₇ groups"}, {"frequency_cm-1": 542, "symmetry": "Ag", "allowed_in": "Raman", "gruneisen_parameter": 0.26, "slope_cm-1_per_GPa": 1.6, "kinetic_energy_and_motion": "O 80%, Si 19%; bends Si₂O₇ groups"}, {"frequency_cm-1": 551, "symmetry": "Au", "allowed_in": "infrared", "gruneisen_parameter": 0.34, "slope_cm-1_per_GPa": 2.2, "kinetic_energy_and_motion": "O 78%, Si 21%; bends Si₂O₇ groups"}, {"frequency_cm-1": 557, "symmetry": "Bg", "allowed_in": "Raman", "gruneisen_parameter": 0.29, "slope_cm-1_per_GPa": 1.9, "kinetic_energy_and_motion": "O 79%, Si 19%; bends Si₂O₇ groups"}, {"frequency_cm-1": 567, "symmetry": "Bg", "allowed_in": "Raman", "gruneisen_parameter": 0.58, "slope_cm-1_per_GPa": 3.8, "kinetic_energy_and_motion": "O 77%, Si 20%; bends Si₂O₇ groups"}, {"frequency_cm-1": 571, "symmetry": "Bu", "allowed_in": "infrared", "gruneisen_parameter": 0.65, "slope_cm-1_per_GPa": 4.3, "kinetic_energy_and_motion": "O 82%, Si 16%; bends Si₂O₇ groups"}, {"frequency_cm-1": 724, "symmetry": "Au", "allowed_in": "infrared", "gruneisen_parameter": 0.72, "slope_cm-1_per_GPa": 6.0, "kinetic_energy_and_motion": "O 62%, Si 38%; stretches Si–O symmetrically"}, {"frequency_cm-1": 726, "symmetry": "Bu", "allowed_in": "infrared", "gruneisen_parameter": 0.72, "slope_cm-1_per_GPa": 6.0, "kinetic_energy_and_motion": "O 58%, Si 42%; stretches Si–O symmetrically"}, {"frequency_cm-1": 731, "symmetry": "Bg", "allowed_in": "Raman", "gruneisen_parameter": 0.75, "slope_cm-1_per_GPa": 6.4, "kinetic_energy_and_motion": "O 68%, Si 32%; stretches Si–O symmetrically"}, {"frequency_cm-1": 735, "symmetry": "Ag", "allowed_in": "Raman", "gruneisen_parameter": 0.77, "slope_cm-1_per_GPa": 6.5, "kinetic_energy_and_motion": "O 67%, Si 33%; stretches Si–O symmetrically"}, {"frequency_cm-1": 843, "symmetry": "Bu", "allowed_in": "infrared", "gruneisen_parameter": 0.69, "slope_cm-1_per_GPa": 6.8, "kinetic_energy_and_motion": "O 62%, Si 38%; stretches Si–O antisymmetrically"}, {"frequency_cm-1": 844, "symmetry": "Bg", "allowed_in": "Raman", "gruneisen_parameter": 0.71, "slope_cm-1_per_GPa": 6.9, "kinetic_energy_and_motion": "O 69%, Si 31%; stretches Si–O"}, {"frequency_cm-1": 845, "symmetry": "Ag", "allowed_in": "Raman", "gruneisen_parameter": 0.74, "slope_cm-1_per_GPa": 7.2, "kinetic_energy_and_motion": "O 66%, Si 34%; stretches Si–O"}, {"frequency_cm-1": 847, "symmetry": "Au", "allowed_in": "infrared", "gruneisen_parameter": 0.72, "slope_cm-1_per_GPa": 7.0, "kinetic_energy_and_motion": "O 68%, Si 32%; stretches Si–O"}, {"frequency_cm-1": 859, "symmetry": "Ag", "allowed_in": "Raman", "gruneisen_parameter": 0.57, "slope_cm-1_per_GPa": 5.7, "kinetic_energy_and_motion": "O 74%, Si 26%; stretches Si–O"}, {"frequency_cm-1": 861, "symmetry": "Au", "allowed_in": "infrared", "gruneisen_parameter": 0.51, "slope_cm-1_per_GPa": 5.1, "kinetic_energy_and_motion": "O 71%, Si 29%; stretches Si–O"}, {"frequency_cm-1": 863, "symmetry": "Bu", "allowed_in": "infrared", "gruneisen_parameter": 0.61, "slope_cm-1_per_GPa": 6.1, "kinetic_energy_and_motion": "O 81%, Si 19%; stretches Si–O"}, {"frequency_cm-1": 867, "symmetry": "Bg", "allowed_in": "Raman", "gruneisen_parameter": 0.53, "slope_cm-1_per_GPa": 5.4, "kinetic_energy_and_motion": "O 71%, Si 29%; stretches Si–O"}, {"frequency_cm-1": 892, "symmetry": "Bu", "allowed_in": "infrared", "gruneisen_parameter": 0.63, "slope_cm-1_per_GPa": 6.5, "kinetic_energy_and_motion": "O 58%, Si 42%; stretches Si–O"}, {"frequency_cm-1": 894, "symmetry": "Bg", "allowed_in": "Raman", "gruneisen_parameter": 0.63, "slope_cm-1_per_GPa": 6.5, "kinetic_energy_and_motion": "O 59%, Si 41%; stretches Si–O antisymmetrically"}, {"frequency_cm-1": 898, "symmetry": "Au", "allowed_in": "infrared", "gruneisen_parameter": 0.7, "slope_cm-1_per_GPa": 7.3, "kinetic_energy_and_motion": "O 60%, Si 40%; stretches Si–O antisymmetrically"}, {"frequency_cm-1": 898, "symmetry": "Ag", "allowed_in": "Raman", "gruneisen_parameter": 0.73, "slope_cm-1_per_GPa": 7.6, "kinetic_energy_and_motion": "O 60%, Si 40%; stretches Si–O antisymmetrically"}, {"frequency_cm-1": 918, "symmetry": "Bu", "allowed_in": "infrared", "gruneisen_parameter": 0.61, "slope_cm-1_per_GPa": 6.5, "kinetic_energy_and_motion": "O 59%, Si 41%; stretches Si–O antisymmetrically"}, {"frequency_cm-1": 928, "symmetry": "Au", "allowed_in": "infrared", "gruneisen_parameter": 0.68, "slope_cm-1_per_GPa": 7.3, "kinetic_energy_and_motion": "O 60%, Si 40%; stretches Si–O"}, {"frequency_cm-1": 931, "symmetry": "Ag", "allowed_in": "Raman", "gruneisen_parameter": 0.58, "slope_cm-1_per_GPa": 6.3, "kinetic_energy_and_motion": "O 55%, Si 45%; stretches Si–O antisymmetrically"}, {"frequency_cm-1": 948, "symmetry": "Ag", "allowed_in": "Raman", "gruneisen_parameter": 0.74, "slope_cm-1_per_GPa": 8.1, "kinetic_energy_and_motion": "O 63%, Si 37%; stretches Si–O antisymmetrically"}, {"frequency_cm-1": 960, "symmetry": "Bg", "allowed_in": "Raman", "gruneisen_parameter": 0.7, "slope_cm-1_per_GPa": 7.8, "kinetic_energy_and_motion": "O 58%, Si 42%; stretches Si–O"}, {"frequency_cm-1": 960, "symmetry": "Au", "allowed_in": "infrared", "gruneisen_parameter": 0.74, "slope_cm-1_per_GPa": 8.2, "kinetic_energy_and_motion": "O 67%, Si 33%; stretches Si–O"}, {"frequency_cm-1": 969, "symmetry": "Bg", "allowed_in": "Raman", "gruneisen_parameter": 0.58, "slope_cm-1_per_GPa": 6.5, "kinetic_energy_and_motion": "O 62%, Si 38%; stretches Si–O"}, {"frequency_cm-1": 975, "symmetry": "Bu", "allowed_in": "infrared", "gruneisen_parameter": 0.66, "slope_cm-1_per_GPa": 7.5, "kinetic_energy_and_motion": "O 64%, Si 36%; stretches Si–O"}, {"frequency_cm-1": 985, "symmetry": "Bu", "allowed_in": "infrared", "gruneisen_parameter": 0.77, "slope_cm-1_per_GPa": 8.8, "kinetic_energy_and_motion": "O 62%, Si 38%; stretches Si–O antisymmetrically"}, {"frequency_cm-1": 989, "symmetry": "Ag", "allowed_in": "Raman", "gruneisen_parameter": 0.73, "slope_cm-1_per_GPa": 8.3, "kinetic_energy_and_motion": "O 62%, Si 38%; stretches Si–O"}, {"frequency_cm-1": 993, "symmetry": "Au", "allowed_in": "infrared", "gruneisen_parameter": 0.62, "slope_cm-1_per_GPa": 7.2, "kinetic_energy_and_motion": "O 66%, Si 34%; stretches Si–O antisymmetrically"}, {"frequency_cm-1": 998, "symmetry": "Bg", "allowed_in": "Raman", "gruneisen_parameter": 0.73, "slope_cm-1_per_GPa": 8.5, "kinetic_energy_and_motion": "O 60%, Si 40%; stretches Si–O"}, {"frequency_cm-1": 1059, "symmetry": "Ag", "allowed_in": "Raman", "gruneisen_parameter": -0.02, "slope_cm-1_per_GPa": -0.2, "kinetic_energy_and_motion": "O 77%, Si 23%; stretches Si–O antisymmetrically"}, {"frequency_cm-1": 1067, "symmetry": "Bu", "allowed_in": "infrared", "gruneisen_parameter": -0.02, "slope_cm-1_per_GPa": -0.3, "kinetic_energy_and_motion": "O 77%, Si 23%; stretches Si–O antisymmetrically"}, {"frequency_cm-1": 1074, "symmetry": "Bg", "allowed_in": "Raman", "gruneisen_parameter": 0.01, "slope_cm-1_per_GPa": 0.1, "kinetic_energy_and_motion": "O 76%, Si 24%; stretches Si–O antisymmetrically"}, {"frequency_cm-1": 1090, "symmetry": "Au", "allowed_in": "infrared", "gruneisen_parameter": 0.08, "slope_cm-1_per_GPa": 1.0, "kinetic_energy_and_motion": "O 72%, Si 28%; stretches Si–O antisymmetrically"}], "bulk_modulus_GPa": 86, "percent_change_of_axes_for_1_percent_of_volume": {"a": 0.46, "b": 0.28, "c": 0.34}}, "ground_state": {"method": "r²SCAN", "program": "dft", "energy_above_hull_meV_per_atom": 5, "magnetic_order": "none"}, "notes_on_the_results": {"notes": ["The lines at 83, 86 and 87 cm⁻¹ move too unevenly on the two sides to have a single slope. Squeezing and stretching give Grüneisen parameters of 2.42 and 0.32 at 83 cm⁻¹; 6.04 and 2.91 at 86 cm⁻¹; 1.91 and −0.31 at 87 cm⁻¹. Any other figure for such a line is the mean of the two sides', and counts as no value.", "A separate calculation of its harmonic spectrum, by frozen waves, found no imaginary mode at its own wavevectors.", "The remaining notes are on the crystal's structure and ground state.", "The crystal lies 5 meV per atom above another structure of this formula, in space group P4_1."]}, "run_times": {"this_property": ["r²SCAN relaxation in a fixed cell, 9 runs (44 atoms, 60 k-points): from 34 s (3 steps) to 2.3 min (6 steps) on 16 vCPUs, summing to 9.8 min.", "r²SCAN DFPT Γ-point phonons with their ground state, 3 runs (44 atoms, 20 k-points): 2.5 to 3.6 min each on 16 vCPUs (AMD EPYC), summing to 8.6 min.", "Together these used 4.9 vCPU-hours."]}}